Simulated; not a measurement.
{"formula": "Pa2N3F", "space_group": "C2/m", "property": "electric field gradients and quadrupole couplings", "method": {"name": "r²SCAN", "program": "dft", "known_error": "In our tests on 74 crystals, 83 quadrupole couplings of various elements lay typically 10% from the measured ones, and within 25% four times in five, though small ones can be far off."}, "notes": ["The gradients are for atoms at rest. Vzz is the tensor's principal value of largest size. A coupling is the size of eQVzz/h, for the isotope's tabulated quadrupole moment Q (Stone, IAEA, INDC(NDS)-0833, 2021). A site's number counts its element's sites in the structure's order. The gradients are calculated with harder PAW data than usual, which can change the gradients at elements other than Pa by about a tenth.", "Spin–orbit coupling is left out, which can move the gradients at and beside Pa. In our tests it moved some heavy elements' by next to nothing, and Bi's in Bi₂Se₃ by over half.", "The remaining notes are on the crystal's structure and ground state.", "Few compounds of Pa have been made, so a missing competing phase is likelier than usual.", "The gap in r²SCAN is typically 20 to 30% too narrow, by our tests."], "caution": "Some of these results are doubtful; see the notes after them.", "structure": {"cell": {"a": 12.871, "b": 3.852, "c": 6.7, "beta": 100.14}, "sites": [["Pa", "4i", 0.1276, 0, 0.3926], ["Pa", "4i", 0.3617, 0, 0.1385], ["N", "4i", 0.0662, 0, 0.6887], ["N", "4i", 0.1874, 0, 0.0765], ["N", "4i", 0.3152, 0, 0.4538], ["F", "4i", 0.4445, 0, 0.8249]], "relaxed_in": "r²SCAN", "starting_structure": "a guess, made by putting other elements into another crystal's structure, and relaxing or resizing it with learned potentials"}, "values": {"sites": {"Pa1": {"Vzz_1e21_V_per_m2": -21.7, "asymmetry": 0.25, "Vzz_axis": "at 83° to its shortest bond (to N)"}, "Pa2": {"Vzz_1e21_V_per_m2": 21.0, "asymmetry": 0.52, "Vzz_axis": "at 46° to its shortest bond (to N)"}, "N1": {"Vzz_1e21_V_per_m2": -0.8, "asymmetry": 0.91, "isotope": "14N", "quadrupole_coupling_size_MHz": 0.396, "highest_NQR_line_MHz": 0.387}, "N2": {"Vzz_1e21_V_per_m2": -1.48, "asymmetry": 0.36, "isotope": "14N", "quadrupole_coupling_size_MHz": 0.729, "highest_NQR_line_MHz": 0.612}, "N3": {"Vzz_1e21_V_per_m2": -0.79, "asymmetry": 0.72, "isotope": "14N", "quadrupole_coupling_size_MHz": 0.392, "highest_NQR_line_MHz": 0.365}, "F": {"Vzz_1e21_V_per_m2": -0.89, "asymmetry": 0.15}}}, "ground_state": {"method": "r²SCAN", "program": "dft", "energy_above_hull_meV_per_atom": 0, "magnetic_order": "none"}, "notes_on_the_results": {"notes": ["Where the asymmetry is near 1, Vzz's sign and axis say little."]}, "run_times": {"this_property": ["r²SCAN single point with electric field gradients (12 atoms, 240 k-points, 800 eV cutoff): 2.9 min on 4 vCPUs (Intel Xeon)."]}}